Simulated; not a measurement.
{"formula": "TaNb2Sn", "space_group": "P4/mmm", "property": "optical response and colour of a metal", "method": {"name": "r²SCAN", "program": "dft", "known_error": "In our tests on 21 metals, its reflectance near 633 nm missed the measured one by 4 percentage points in the median, but by 19 to 28 in copper, TiN and AuAl₂, and in an earlier test by 38 in VN."}, "notes": ["The spectrum is that of independent particles, without local fields or spin–orbit coupling. The free electrons' damping isn't calculated, but taken as 0.1 eV. The transitions between bands are smeared by 0.1 eV, and their lifetimes, which would smooth peaks and dips, are left out.", "A reflectance is a flat surface's at normal incidence, and the colour is that of its mirror reflection in daylight. They and ε are means over polarisations. The film is free-standing and has that mean ε, and the sunlight is AM1.5G. The sphere is far smaller than the wavelength, and a value for a range is a mean over photon energy.", "The lowest plasmon is taken as the first energy at which ε₁ rises through zero with an ε₂ under 2, or under 5 if that zero is sharp. The strongest peak of energy loss can lie far higher. Over 8 eV ε₁ often grazes zero, so the plasmon can be many eV wide, and another zero could have counted. Its energy hasn't been tested against measurement."], "caution": "The crystal's structure or ground state is in some doubt; see the notes after the results.", "structure": {"cell": {"a": 3.499, "c": 6.136}, "sites": [["Ta", "1a", 0, 0, 0], ["Nb", "2h", 0.5, 0.5, 0.2418], ["Sn", "1b", 0, 0, 0.5]], "relaxed_in": "r²SCAN", "starting_structure": "a calculated one from the Alexandria database"}, "values": {"unscreened_plasma_energy_of_free_electrons_eV": 3.9, "least_unscreened_plasma_energy_over_polarisations_eV": 3.31, "polarisation_of_plasmon_and_onset": "across c", "lowest_plasmon_eV": 19.53, "interband_onset_eV": null, "reflectance_percent": {"450 nm": 55, "550 nm": 54, "633 nm": 55, "650 nm": 55}, "permittivity_at_633_nm": {"ε1": 4.0, "ε2": 25}, "interband_ε2": {"0.5 eV": 44, "0.75 eV": 40, "1 eV": 41, "1.25 eV": 42, "1.5 eV": 33, "2 eV": 25, "3 eV": 19, "5 eV": 13}, "colour_CIELAB": {"L*": 78, "a*": 1, "b*": -1, "C*": 1}, "sunlight_absorbed_by_an_opaque_piece_percent": 42, "daylight_through_a_10_nm_film_percent": 18, "width_of_hyperbolic_range_eV": 0.0, "absorption_of_a_small_sphere_in_water_um2_per_um3": {"400 to 700 nm": 11, "700 to 1350 nm": 3.8}, "mean_interband_ε2_from_800_to_2500_nm": 40}, "ground_state": {"method": "r²SCAN", "program": "dft", "energy_above_hull_meV_per_atom": 58, "magnetic_order": "none"}, "notes_on_the_results": {"notes": ["The free electrons' plasma energy is 3.90 eV (4.2 across c and 3.3 along c). The plasmon is given for light polarised across c, where the crystal conducts best. That polarisation's ε₁ first rises through zero at 0.65 eV, but with an ε₂ of 39 that is too damped to count as a plasmon. The lowest zero that is sharp, or has little loss, is the plasmon at 19.53 eV.", "For light polarised across c, the ε₂ of the transitions between bands is already over 1 at 0.3 eV, the lowest energy that is looked at, so no onset is given. A clear window, in which it stays under 1 just above the plasmon, is looked for only where the plasmon lies under 5 eV.", "At 633 nm, depending on the polarisation, it reflects 57% across c and 50% along c, a contrast of 6 points by the unrounded values.", "The absorption of a small sphere of it in water has no strong, clear peak between 0.5 and 5 eV, but rises to 41 μm² per μm³ by 5 eV. The sphere's plasmon needs ε₁ near −3.5 and a small ε₂.", "From 1.23 eV to 1.91 eV, ε₁ is negative for one polarisation and positive for another, and that is the widest of several such stretches. But to count as hyperbolic it has to be larger in size than ε₂ in both, and no such range is 0.05 eV wide. Within that stretch it comes nearest at 1.53 eV, where ε is 6.4 + 33i across c and −6.6 + 33i along c.", "The remaining notes are on the crystal's structure and ground state.", "The crystal lies 58 meV per atom above another structure of this formula, one from OQMD in space group P4_2/mmc."]}, "run_times": {"this_property": ["r²SCAN single point with independent-particle optics (4 atoms, 810 k-points, 405-point k-mesh for the optics, 65 bands, k·p interpolation between the k-points): 53 s on 4 vCPUs (Intel Xeon)."]}}